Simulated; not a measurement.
{"formula": "SnGeTe2", "space_group": "R3m", "property": "pair of antisites", "of": {"defect": "Ge and Sn on each other's sites", "charge": 0}, "method": {"name": "r²SCAN+rVV10 supercell, relaxed in a fixed cell", "program": "dft", "known_error": "It wasn't checked against measurement; in our tests larger cells changed it by up to 0.52 eV, and may change it by more where the two atoms aren't neighbours or leave their sites."}, "notes": ["Two nearby atoms of unlike elements, from among Ge, Sn and Te, were exchanged in a supercell of 64 atoms that repeats every 12.7 Å, and all atoms were relaxed in the fixed cell.", "Only the neutral defect was calculated, though in a crystal with a gap a charged one may cost less.", "An element's sites are numbered in the order in which the structure lists them.", "The values leave out spin–orbit coupling.", "The remaining notes are on the crystal's structure and ground state.", "With spin–orbit coupling a gap in r²SCAN+rVV10 is usually too narrow, so it needn't be nearer the real one than the gap without."], "caution": "The crystal's structure or ground state is in some doubt; see the notes after the results.", "values": {"energy_to_exchange_two_nearby_atoms_eV": 0.08}, "structure": {"cell": {"a": 4.184, "c": 24.708}, "sites": [["Sn", "3a", 0, 0, 0], ["Ge", "3a", 0, 0, 0.1752], ["Te", "3a", 0, 0, 0.5974], ["Te", "3a", 0, 0, 0.7841]], "relaxed_in": "r²SCAN+rVV10", "starting_structure": "a calculated one from the Alexandria database"}, "ground_state": {"method": "r²SCAN+rVV10", "program": "dft", "energy_above_hull_meV_per_atom": 63, "magnetic_order": "none"}, "notes_on_the_results": {"notes": ["The cheapest pair is Ge–Sn (4.33 Å), whose exchange takes 0.08 eV.", "The mean distance to the atoms that were nearest to each site goes from 2.81 to 2.97 Å with Sn on Ge's site (3 Te) and from 2.96 to 2.77 Å with Ge on Sn's site (3 Te).", "The crystal's gap in r²SCAN+rVV10 is 0.13 eV, and the swap leaves no level deep in it, and no free electrons or holes.", "A learned potential (PET-OMat) gave DFT its first guesses, and found no other low minimum by pushing the atoms around this pair, leaving aside any in which it goes back. Also relaxed: Ge–Sn (4.59 Å), at the same energy. Further pairs were relaxed only with that potential, which puts Sn–Te2 (3.77 Å), Sn–Te1 (2.96 Å), Ge–Te2 (2.81 Å) and Ge–Te1 (3.26 Å) higher, though it can misrank them.", "The remaining notes are on the crystal's structure and ground state.", "Another structure of this formula, one from Alexandria in space group R-3m, lies 27 meV per atom below the crystal.", "In r²SCAN+rVV10, a gap as narrow as this crystal's is often half the real one, or less."]}, "run_times": {"this_property": ["The learned potential PET-OMat, relaxations of a supercell with an antisite pair (64 atoms, 6 defect positions): 40 s on 16 vCPUs (AMD EPYC).", "r²SCAN+rVV10 relaxation in a fixed cell, 3 runs (64 atoms, 9 k-points): from 38 s to 1.8 min (both of those: 4 steps) on 16 vCPUs (AMD EPYC), summing to 3.3 min.", "r²SCAN+rVV10 single point, 6 runs (64 atoms): from 55 s to 97 s (both of those: 3×3×3 k-mesh) on 16 vCPUs (AMD EPYC), summing to 7.6 min.", "r²SCAN+rVV10 single point, 2 runs (4 atoms): 6 s (144 k-points) and 10 s (432 k-points) on 4 vCPUs (AMD EPYC).", "Together these used 3.1 vCPU-hours.", "Its runs, timed or not, include those on the perfect crystal."]}}